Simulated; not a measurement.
{"formula": "RbFe2Se3", "space_group": "Cmcm", "property": "magnetocrystalline anisotropy and orbital moments", "method": {"name": "r²SCAN with spin–orbit coupling, by second variation with a local stand-in for r²SCAN's exchange–correlation kernel in the spins' response", "program": "dft", "known_error": "On insulators with first-row d³ or high-spin d⁵ ions in our tests, it missed the measured anisotropy by up to 0.35 meV per magnetic atom."}, "notes": ["Orbital moments are means over a site's atoms, within atomic spheres, in second variation, and positive where parallel to the atom's spin.", "The finest k-mesh has 144 points, with 327 empty bands and a smearing of 0.05 eV.", "The anisotropy is for 0 K, and includes the dipolar energy. We haven't tested the orbital moments against measurements.", "The remaining notes are on the crystal's structure and ground state.", "Without a U, the gap in r²SCAN+rVV10 of a compound with moments on an open d shell can be several times too narrow.", "r²SCAN+rVV10 can choose the wrong magnetic order, or give one to a crystal that really has none."], "caution": "Some of these results are doubtful; see the notes after them.", "structure": {"cell": {"a": 9.405, "b": 11.617, "c": 5.692}, "sites": [["Rb", "4c", 0, 0.1645, 0.25], ["Fe", "8e", 0.357, 0, 0], ["Se", "4c", 0, 0.6246, 0.25], ["Se", "8g", 0.2207, 0.8846, 0.25]], "relaxed_in": "r²SCAN+rVV10", "starting_structure": "a calculated one from the Materials Project"}, "values": {"anisotropy_constant_MJ_per_m3": 0.15, "anisotropy_energy_meV_per_magnetic_atom": 0.072, "easy_axis": "[1 0.03 0]", "hard_axis": "[−0.04 1 0]", "direction_is_clear_of_the_known_error": false, "orbital_moments_μB": {"spins along [1 0.03 0]": {"Fe": 0.057}, "spins along c": {"Fe": 0.062}}}, "ground_state": {"method": "r²SCAN+rVV10", "program": "dft", "energy_above_hull_meV_per_atom": 0, "magnetic_order": "antiferromagnetic"}, "notes_on_the_results": {"notes": ["In the calculated order, spins are parallel out to 2.69 Å, and opposed in all of the Fe–Fe pairs at 2.85 Å and in all at 3.92 Å. The real crystal's pattern can be another.", "Spin–orbit coupling is added to the collinear state by second variation. In r²SCAN the spin moments within atomic spheres are Fe ±3.18 μB. Without spin–orbit coupling, and on a rough k-mesh, the gap is about 1.3 eV.", "The easiest direction comes out as [1 0.03 0]. Spins along c cost 0.072 meV per magnetic atom more, and along [−0.04 1 0], the hardest, 0.076. The barrier between the first two is K = 0.148 MJ/m³. In our tests on insulators semilocal functionals have missed by as much as this K, so which direction is easiest is in some doubt. The order has less symmetry than the crystal, and this is for the domain whose spins are reversed by the shortest step along [1 −1 0] and kept by that along [110].", "In meV per magnetic atom, the energy along c less that along [1 0.03 0] is made of −0.057 from spin–orbit coupling in second variation and +0.129 from the dipolar fields of every atom's moment, an anion's too (without a sample's shape). Half the change in each element's spin–orbit energy is Rb +0.003, Fe −0.122, Se +0.061. That splits what two elements cause together equally between them, and would add up to the first part if second order were exact."]}, "run_times": {"this_property": ["r²SCAN single point with force-theorem magnetic anisotropy, 2 runs (24 atoms, 18 k-points, spin-polarised): 78 s and 15 min (144-point k-mesh for the non-self-consistent bands) on 16 vCPUs (AMD EPYC).", "pymatgen, Ewald sums of magnetic dipoles: 2 s on 4 vCPUs (AMD EPYC).", "Together these used 4.3 vCPU-hours."]}}